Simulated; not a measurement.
{"formula": "FeCl2", "space_group": "C2/m", "property": "electric field gradients and quadrupole couplings", "method": {"name": "r²SCAN+U+rVV10 (U = 2.5 eV on Fe)", "program": "dft", "known_error": "In our tests on 74 crystals, none a known magnet or with a U, 83 quadrupole couplings lay typically 10% from the measured ones, but small ones can be far off, and in four salts with nearly degenerate d orbitals Fe's Mössbauer splittings were mostly 1.6 to 3 times too large."}, "notes": ["The gradients are for atoms at rest. Vzz is the tensor's principal value of largest size. A coupling is the size of eQVzz/h, for the isotope's tabulated quadrupole moment Q (Stone, IAEA, INDC(NDS)-0833, 2021).", "The gradients are those of the magnetic state, whose order, uneven filling of the orbitals or slight distortion can give a site a gradient or an asymmetry that the structure's symmetry forbids. Where it makes a site's atoms differ, the largest is given. An NQR line leaves out the hyperfine field of that order, which would split it.", "The remaining notes are on the crystal's structure and ground state.", "In our tests on five chlorides and bromides, the gap in r²SCAN with a U was up to 1.5 eV too narrow.", "r²SCAN+U+rVV10 can choose the wrong magnetic order, or give one to a crystal that really has none.", "With a U, an order of the d orbitals can distort a crystal far more than it really does."], "caution": "The crystal's structure or ground state is in some doubt; see the notes after the results.", "values": {"sites": {"Fe": {"Vzz_1e21_V_per_m2": 20.3, "asymmetry": 0.1}, "Cl": {"Vzz_1e21_V_per_m2": -2.57, "asymmetry": 0.2, "Vzz_axis": "at 64° to its shortest bond (to Fe)", "isotope": "35Cl", "quadrupole_coupling_size_MHz": 5.08, "highest_NQR_line_MHz": 2.56}}}, "structure": {"cell": {"a": 6.283, "b": 3.543, "c": 5.809, "beta": 90.01}, "sites": [["Fe", "2a", 0, 0, 0], ["Cl", "4i", 0.3343, 0, 0.7622]], "relaxed_in": "r²SCAN+U+rVV10 (U = 2.5 eV on Fe)", "starting_structure": "a calculated one from the Materials Project"}, "ground_state": {"method": "r²SCAN+U+rVV10", "program": "dft", "energy_above_hull_meV_per_atom": 0, "magnetic_order": "antiferromagnetic"}, "notes_on_the_results": {"notes": ["By Löwdin's projections, Cl's p orbital along the axis of Vzz holds 1.89 electrons, and the two across it 1.85 each on average. These counts move charge from anions to cations, so they compare only between sites with like neighbours, and to about 0.03 electron. In our tests an imbalance of under 0.2 electron followed the gradient poorly.", "The remaining notes are on the crystal's structure and ground state.", "The crystal's relaxation began in space group P-3m1 with 3 atoms in the primitive cell, and didn't keep that symmetry.", "Learned potentials relaxed some other structures of this formula and put them higher, and DFT didn't calculate them, so one may still be lower.", "The electrons with a U may settle in several states, and this is the lowest that a search found in this cell."]}, "run_times": {"this_property": ["r²SCAN+U+rVV10 single point with electric field gradients (6 atoms, 324 k-points, spin-polarised): 7 s on 16 vCPUs (AMD EPYC).", "r²SCAN+U+rVV10 single point (6 atoms, 324 k-points, spin-polarised): 11 s on 16 vCPUs (AMD EPYC).", "Together these used 4.8 vCPU-minutes."]}}